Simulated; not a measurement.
{"formula": "CrFeCoSi", "space_group": "F-43m", "property": "relaxed structure and formation energy", "method": {"name": "r²SCAN", "program": "dft", "known_error": "On magnetic metals in our tests, it missed measured formation enthalpies by 0.08 eV per atom and volumes by 2% on average. Its competing phases and elements may have used any of our builds. Put on one zero, their energies agreed within 0.13 meV per atom in nine of ten, but about one magnetic run in fifty ended in another state."}, "notes": ["A learned potential took the relaxation's first steps, and DFT finished it. No distortion of lower symmetry was looked for, except any that an order of spins or orbitals brings, so the crystal may be unstable against one.", "The hull is built from a list of measured and predicted phases of these elements, in the same method. Most of those were relaxed by a learned potential and then loosely by DFT, which in a few left the potential's cell as it was.", "In our tests the cohesive energies of 22 transition metals missed by 0.4 eV per atom on average, and a compound carries its elements' errors in proportion.", "The states at the Fermi level are averaged over about 0.1 eV.", "Our list of phases has no other structure of this formula, so none was compared.", "The relaxed crystal is itself among the listed phases, one from the Materials Project.", "r²SCAN puts the magnetic metals Cr, Fe and Co too low in energy beside many of their compounds, so one that has been made can seem unstable, most of all where that element is among its competing phases. In our tests, the formation energies of CoSb, Co₂P, Zr₂Co, HfCo₂, FeGe, FeSi and Cr₃Si lay about 0.1 to 0.2 eV per atom above measured ones, but those of Pt's alloys with Cr or Fe (CrPt₃, FePt, FePt₃ and Fe₃Pt) lay about as far below.", "r²SCAN can give a metal moments that are too large, or that the real one lacks, and can choose the wrong order."], "values": {"formation_energy_eV_per_atom": -0.171, "energy_above_hull_meV_per_atom": 138, "cohesive_energy_eV_per_atom": 4.56, "band_gap_eV": 0.0, "states_at_fermi_level_per_eV_per_atom": 0.47, "unenhanced_sommerfeld_coefficient_mJ_per_K2_per_mol_of_atoms": 1.11, "density_g_per_cm3": 7.5, "volume_Å3_per_atom": 10.79, "magnetic_order": "ferromagnetic", "kind_of_order_is_decided_in_this_method": true, "net_moment_μB_per_formula_unit": 3.0, "dimensions_of_bonding": 3, "is_polar": false, "nearest_neighbours_Å": {"Cr–Co": 2.41, "Cr–Fe": 2.41, "Fe–Si": 2.41}, "neighbours": {"Cr": "4 Fe at 2.41 Å, 4 Co at 2.41 Å and 6 Si at 2.78 Å", "Fe": "4 Cr at 2.41 Å, 4 Si at 2.41 Å and 6 Co at 2.78 Å", "Co": "4 Cr at 2.41 Å, 4 Si at 2.41 Å and 6 Fe at 2.78 Å", "Si": "4 Fe at 2.41 Å, 4 Co at 2.41 Å and 6 Cr at 2.78 Å"}, "shortest_distances_of_other_pairs_Å": {"Cr–Cr": 3.94, "Fe–Fe": 3.94, "Co–Co": 3.94, "Si–Si": 3.94}, "lowest_mixture_of_other_formulas": [{"formula": "Fe3Co3Si2", "space_group": "R3m", "share_of_atoms": 0.667, "formation_energy_eV_per_atom": -0.383, "structure_is_from": "the Materials Project"}, {"formula": "Cr3Si", "space_group": "Pm-3n", "share_of_atoms": 0.333, "formation_energy_eV_per_atom": -0.161, "structure_is_from": "the Materials Project"}], "energy_above_that_mixture_meV_per_atom": 138}, "measured": ["Measured on CrFeCoSi (alloy, Fm-3m): saturation moment per atom 0.705 μB (saturation magnetization)."], "structure": {"cell": {"a": 5.568}, "sites": [["Cr", "4a", 0, 0, 0], ["Fe", "4c", 0.25, 0.25, 0.25], ["Co", "4d", 0.75, 0.75, 0.75], ["Si", "4b", 0.5, 0.5, 0.5]], "relaxed_in": "r²SCAN", "before_relaxation": {"source": "a calculated one from the Open Quantum Materials Database", "space_group": "F-43m", "cell": {"a": 5.591}, "sites": [["Cr", "4a", 0, 0, 0], ["Fe", "4c", 0.25, 0.25, 0.25], ["Co", "4d", 0.75, 0.75, 0.75], ["Si", "4b", 0.5, 0.5, 0.5]]}}, "notes_on_the_results": {"notes": ["The formation energy is relative to antiferromagnetic bcc Cr, ferromagnetic bcc Fe, ferromagnetic fcc Co (lower in r²SCAN than its usual form) and diamond Si."]}, "run_times": {"relaxation_and_ground_state": ["The learned potential PET-OMat, first guess at the structure, which DFT may not use (4 atoms): 12 s on 4 vCPUs (AMD EPYC).", "r²SCAN single point, 17 runs: from 6 s (4 atoms, 6×6×6 k-mesh, spin-polarised) to 33 s (8 atoms, 512 k-points, spin-polarised, light settings) on 4 vCPUs (Intel Xeon), summing to 4.5 min.", "r²SCAN single point, 3 runs (spin-polarised): from 23 s (16 atoms, 256 k-points, light settings) to 37 s (16 atoms, 1,372 k-points) on 16 vCPUs, summing to 97 s.", "r²SCAN relaxation, 2 runs (4 atoms, spin-polarised): 12 s (1,024 k-points, 5 steps) and 13 s (9×9×9 k-mesh, 7 steps) on 4 vCPUs (Intel Xeon).", "r²SCAN relaxation, 9 runs (spin-polarised): from 9 s (4 atoms, 17×17×17 k-mesh, 2 steps) to 42 s (16 atoms, 210 k-points, 7 steps) on 16 vCPUs (Intel Xeon), summing to 2.7 min.", "r²SCAN single point, 2 runs (4 atoms, spin-polarised, light settings): 78 s (9×9×9 k-mesh) and 1.9 min (864 k-points) on 4 vCPUs (Intel Xeon).", "r²SCAN single point with band energies, 3 runs (4 atoms, 5,488 k-points, spin-polarised): from 18 s (bands at 11 k-points) to 28 s (bands at 177 k-points) on 4 vCPUs (Intel Xeon), summing to 67 s.", "Together these used 1.8 vCPU-hours."]}}